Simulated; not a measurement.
{"property": "core-level binding energies and their shifts (XPS)", "surface": "bare Cu(111)", "species": "tBuOH (tert-butanol), adsorbed whole. Its O is bonded to 1 Cu of the surface.", "structure_from": "r²SCAN+rVV10 in our DFT code relaxed it, after a search with a learned potential. It's the lowest structure found in which the adsorbate stays whole, and its reactions, which may lead lower, weren't searched for. In that functional it lies at -0.74 eV from the clean slab and the free adsorbate.", "series": ["Core levels after adsorption of water and the alcohols, ROH, on bare Cu(111), changing the group R", "Core levels after adsorption of tBuOH on the close-packed faces of bare metals, changing the metal", "Core levels after adsorption of tBuOH on the metals, nitrides and oxides that meet in selective deposition, changing the surface"], "slab": "The slab was cut from the bulk crystal, with 4 atomic layers. The lowest 2 are held at the bulk's places. Here its cell has 64 Cu, 4 C, O and 10 H in all, on 0.88 nm², which makes 1.14 of the added species per nm².", "definition": "A binding energy is the energy that takes one electron out of that atom's core shell, with the other electrons relaxed and the nuclei held, as in the main line of an X-ray photoelectron spectrum (XPS). It counts from the Fermi level. For a shift from a gas, the clean face's work function is added. A shift is this line less the other, so that a positive one is a higher binding energy. Its initial-state part is the change in the depth of the shell's Kohn–Sham level without a hole, and its final-state part is the rest, which is negative where the hole is better screened. Satellites, multiplets and vibrations are left out.", "method": "Plane-wave PAW DFT in VASP 6.6.1, in r²SCAN, RPBE and PBEsol, all on that one structure, with a cutoff of 450 eV, real-space projectors, Gaussian smearing of 0.15 eV, a shifted 4×4 mesh, and the Coulomb kernel cut off across the vacuum. The PAW files are Cu, C, O and H. Each energy is the difference of two self-consistent total energies, with and without the hole (ΔSCF). The hole is spherical and has no spin, and the rest of the core is frozen. The runs have no spin. The electron goes to the Fermi level. Our own classical correction, for a charge and its mirror image with the calculated dipole, takes out the repulsion of the hole's periodic images. Charges are Bader's, from critic2, and count the hole's own. They're only a rough guide to a shift, since a hole makes its atom's basin swell, and the border between two atoms of one element moves easily. So a species' gain of Bader electrons overstates what the hole draws from the slab, most of all where its atom is bonded to the surface. A bond here is a distance within about 0.4 Å of the sum of two covalent radii.", "scale": "The calculation gives only differences, so each functional is made to match one measured line of each element, which no shift depends on: O 1s at 539.9 eV in H2O gas (as given by Ozaki et al., 2016); C 1s at 290.84 eV in CH4 gas (as given by Wang and Chong, 2025); Cu 2p3/2 at 932.7 eV from the Fermi level in copper (as given by the X-Ray Data Booklet).", "known_errors": "Our lab check was on faces of metals, clean and with atoms or small molecules. r²SCAN missed 19 measured shifts of the substrate's own top atoms by 0.07 eV on average, or 20% of their mean size (RPBE by 0.06 eV and PBEsol by 0.06 eV), and by 0.1 at most, and had the right sign in 15 of the 15 of 0.2 eV or more. It missed 34 binding energies by 0.20 eV on average, or 0.05% (RPBE by 0.26 eV and PBEsol by 0.27 eV), and by 0.7 at most. In a change of those from one species or surface to another it missed by 0.29 eV, or 23% of the changes' mean size. That met our own marks. It had no case like this one, with such a species on this sort of substrate, so these values' errors may be larger. On the molecules by which we chose the PAW files, r²SCAN's shifts differed on average from those of all-electron PySCF, whose whole core relaxes, by 0.03 eV for O (2%; 8 molecules; 0.05 eV in the final-state part alone), 0.05 eV for C (1%; 10 molecules; 0.03 eV in the final-state part alone) and 0.09 eV for Cu (16%; 3 molecules; 0.10 eV in the final-state part alone). In tests on Al, Cu or Ru, a line moved by 0.02 eV on average and 0.07 at most with the holes twice as far apart, at the same coverage (6 holes, in PBEsol); by 0.01 eV on average and 0.02 at most with a finer k-mesh (6 holes, in PBEsol); by 0.04 eV on average and 0.14 at most with a cutoff of 600 eV and exact projectors (6 holes, in r²SCAN). At the top of a tall species the holes' distance moved one by 0.11 eV. No thicker slab of a metal was tested. No shift of a surface species from a free molecule was checked against measurements, and such a one also has the error of the face's vacuum level. The lines are for this coverage, and include the field of the species in the other cells. In three PBEsol tests outside metals, a quarter of the coverage moved a line by 0.14 to 0.37 eV, or 14 to 27% of the species' change to the vacuum level. A line also depends on its structure: bonds 0.02 Å shorter moved one molecule's Hf 4f by 0.22 eV.", "substrate": {"about": "Its own lines are of a hole in a supercell of 64 atoms of the bulk crystal, at the slab's calculated lattice. The scales' crystals have lattices of their own, so even a pure metal's line can differ a little from the one that sets its scale.", "binding_energy_eV": {"Cu 2p3/2": {"r²SCAN": 932.8, "RPBE": 932.81, "PBEsol": 932.81}}, "clean_face's_work_function_eV": {"r²SCAN": 4.85, "RPBE": 4.61, "PBEsol": 4.92}, "work_function_with_the_species_in_r²SCAN_eV": 3.69}, "lines": [{"line": "O 1s", "atom": "O1", "which_is": "O in tBuOH, bonded to H and C, and to Cu of the surface", "atoms_like_it_with_itself": 1, "bond_lengths_ang": {"H": [0.97], "C": [1.47], "surface Cu": [2.16]}, "height_over_the_clean_face's_outermost_heavy_atom_ang": 2.2, "binding_energy_eV": {"r²SCAN": 532.69, "RPBE": 532.68, "PBEsol": 532.66}, "shifts": [{"from": "free tBuOH's O bonded to H and C", "eV": {"r²SCAN": -0.73, "RPBE": -0.94, "PBEsol": -0.76}, "initial-state_part_in_r²SCAN_eV": 2.12, "final-state_part_in_r²SCAN_eV": -2.85}], "in_r²SCAN": {"bader_charge_without_and_with_the_hole_e": [-1.19, null], "species'_gain_of_bader_electrons_with_the_hole": 0.4, "correction_for_the_hole's_images_already_included_eV": -0.07}}, {"line": "C 1s", "atom": "C2", "which_is": "C in tBuOH, bonded to O and 3 C", "atoms_like_it_with_itself": 1, "bond_lengths_ang": {"O": [1.47], "C": [1.51, 1.52, 1.52]}, "height_over_the_clean_face's_outermost_heavy_atom_ang": 3.4, "doubt": "With a hole in every cell the work function is under 2 eV, so the species probably draws too many electrons. In one such test, putting the holes twice as far apart cut those by 30%, and the line by 0.11 eV.", "binding_energy_eV": {"r²SCAN": 286.93, "RPBE": 286.91, "PBEsol": 286.89}, "shifts": [{"from": "free tBuOH's C bonded to O and 3 C", "eV": {"r²SCAN": -0.42, "RPBE": -0.61, "PBEsol": -0.5}, "initial-state_part_in_r²SCAN_eV": 1.49, "final-state_part_in_r²SCAN_eV": -1.91}], "in_r²SCAN": {"bader_charge_without_and_with_the_hole_e": [0.46, -0.61], "species'_gain_of_bader_electrons_with_the_hole": 0.36, "correction_for_the_hole's_images_already_included_eV": -0.18}}, {"line": "C 1s", "atom": "C3", "which_is": "C in tBuOH, bonded to 3 H and C", "atoms_like_it_with_itself": 3, "bond_lengths_ang": {"H": [1.09, 1.09, 1.1], "C": [1.52]}, "height_over_the_clean_face's_outermost_heavy_atom_ang": 3.3, "doubt": "With a hole in every cell the work function is under 2 eV, so the species probably draws too many electrons. In one such test, putting the holes twice as far apart cut those by 30%, and the line by 0.11 eV.", "binding_energy_eV": {"r²SCAN": 284.89, "RPBE": 284.92, "PBEsol": 284.78}, "shifts": [{"from": "free tBuOH's C bonded to 3 H and C", "eV": {"r²SCAN": -0.74, "RPBE": -0.91, "PBEsol": -0.8}, "initial-state_part_in_r²SCAN_eV": 1.22, "final-state_part_in_r²SCAN_eV": -1.96}], "in_r²SCAN": {"bader_charge_without_and_with_the_hole_e": [0.03, -1.1], "species'_gain_of_bader_electrons_with_the_hole": 0.32, "range_of_the_like_atoms'_initial-state_shifts_from_this_one_eV": [-0.04, 0.15], "correction_for_the_hole's_images_already_included_eV": -0.15}}, {"line": "Cu 2p3/2", "atom": "Cu4", "which_is": "surface Cu bonded to 9 Cu, and to O of the species", "atoms_like_it_with_itself": 1, "bond_lengths_ang": {"Cu": "2.53 to 2.56", "species O": [2.16]}, "height_over_the_clean_face's_outermost_heavy_atom_ang": 0.1, "binding_energy_eV": {"r²SCAN": 932.43, "RPBE": 932.43, "PBEsol": 932.43}, "shifts": [{"from": "the substrate's own line", "eV": {"r²SCAN": -0.37, "RPBE": -0.38, "PBEsol": -0.38}, "initial-state_part_in_r²SCAN_eV": -0.39, "final-state_part_in_r²SCAN_eV": 0.02}], "in_r²SCAN": {"bader_charge_without_and_with_the_hole_e": [0.16, 0.66], "correction_for_the_hole's_images_already_included_eV": 0.0}}], "agreement_of_the_functionals": {"shifts_whose_sign_they_agree_on": 4, "shifts_whose_sign_they_disagree_on": 0, "their_mean_span": "0.14 eV, or 25% of the shifts' mean size"}, "clean_face's_top_atoms'_binding_energies_in_r²SCAN_eV": ["Cu bonded to 9 Cu, 0.0 Å deep: 932.48", "Cu bonded to 12 Cu, 2.0 Å deep: 932.77"], "structure": {"about": "In Å, with z along the outward normal. The atoms with lines are numbered, and the rest of the species and the slab's nearest atoms follow.", "cell_ang": [[10.07, 0.0, 0.0], [-5.035, 8.721, 0.0], [0.0, 0.0, 22.0]], "atoms": ["O1 0.00 0.00 0.00", "C2 0.77 -0.45 1.16", "C3 2.16 0.15 1.11", "Cu4 0.25 -0.23 -2.14", "C 0.81 -1.96 1.06", "C 0.01 0.01 2.40", "H 1.33 -2.38 1.92", "H 1.34 -2.27 0.16", "H -0.20 -2.37 1.02", "H 2.69 -0.18 0.21", "H 2.12 1.25 1.09", "H 2.75 -0.15 1.97", "H -0.05 1.10 2.43", "H -1.00 -0.40 2.40", "H 0.52 -0.33 3.31", "H -0.14 0.96 0.08", "Cu 1.51 -2.41 -2.26", "Cu 2.78 -0.22 -2.26", "Cu -1.04 -2.42 -2.26", "Cu 1.50 1.98 -2.27", "Cu 0.25 -1.66 -4.25", "Cu -2.30 -0.22 -2.26", "Cu -1.00 0.50 -4.25", "Cu 1.49 0.50 -4.25", "Cu -1.03 1.99 -2.28", "Cu 5.27 4.14 -2.25", "Cu 4.02 1.96 -2.25", "Cu 4.02 -2.40 -2.25", "Cu -4.79 -0.22 -2.24"]}, "run_times": ["the ground state of a slab in VASP, in PBEsol and then RPBE and then r²SCAN (79 atoms): 2,310 s on 16 vCPUs (AMD EPYC).", "a core hole of a slab in VASP, in PBEsol and then RPBE and then r²SCAN, 4 runs (79 atoms): 1,556 to 4,238 s each on 16 vCPUs (AMD EPYC, Intel Xeon)."]}